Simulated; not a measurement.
{"material": "AlN with Mg on 25% of the cation sites and Si on 25% of the cation sites, stress-free", "series": ["AlN with 12 Mg on cation sites and 12 X on cation sites, in a cell of 48 formula units, stress-free: the element X changes", "AlN with n Mg on cation sites and n Si on cation sites, in a cell of 48 formula units, stress-free: the number n changes", "AlN with 12 X on cation sites and 12 Si on cation sites, in a cell of 48 formula units, stress-free: the element X changes"], "method": "Plane-wave PAW DFT in our DFT code, with static nuclei, in a neutral periodic cell of 48 formula units, Al24Mg12Si12N48. Structures were searched with the learned potential PET-MAD, which also proposed the steps, and relaxed on r²SCAN+rVV10's forces at the k-point (¼, ¼, ¼). Values in r²SCAN, PBEsol and LDA are each relaxed again in that functional, on its own lattice, and HSE06's are single points on the r²SCAN+rVV10 structures. Energies, gaps and charges are taken on four k-points that include Γ, after a search for lower electronic states, which also tries spin in the main method, and in the others if the gap is narrow. A gap is between the last filled and the first empty level there, a defect's included. The smooth cutoff is centred at 570 eV, or 510 eV in HSE06. The cell's size and c/a are free, and it keeps its hexagonal shape. The cations are in one fixed quasi-random arrangement. Coordinations are Hoppe's effective ones, with their weighted bond lengths. The dopants' and vacancies' sites aren't searched again in the reversed state, so it can differ in energy. Uniform reversal is a climbing elastic band on which the columns of atoms along c are held in step. The atoms are otherwise free. A barrier is its top over the starting state. That top wasn't tested for a second unstable direction, so a lower way may lie beside it. The polarisation is half the charge that a reversal moves along c, by Berry phases. Those phases, and the images' and the reversed state's energies, are at (¼, ¼, ¼). The steepest slope is the field along c at which the band's own path would run downhill throughout. Nothing is relaxed in a field, so it only estimates the intrinsic coercive field. Real films switch by nuclei and moving walls, at lower fields. The free path holds no atoms, and its barrier depends on the cell's size. It was searched with PET-MAD, on which its way between the saddles rests. The other methods have only the saddle that is highest in the main one.", "known_errors": ["The checks against measurements give mean differences, for r²SCAN+rVV10 unless another method is named. Our marks were set beforehand. A value's is in brackets, and changes between compositions or stresses have to be within 50% of their size, with 80% going the right way.", "The polarisation, against the remanent one of AlScN, AlBN, AlYN, AlGdN, GaScN and ZnMgO films: 7% off on 15 values (mark 10%); the changes are 37% off; 6 of 6 go the right way. This met our marks.", "The steepest slope of a uniform reversal's energy against its polarisation, in stress-free cells, against alloy films' coercive fields: 4.0 times as large on 9 values (mark 50%). This missed our marks. In clamped AlScN it's 6 times. Films switch by nuclei and moving walls.", "That slope's relative changes, against those of coercive fields: the changes are 39% off; 12 of 14 go the right way. This met our marks.", "Barriers have no measured values. Other dopants weren't checked, nor the effects of vacancies.", "VASP's r²SCAN+rVV10 differs by 1% on 6 barriers (of 228 meV per formula unit on average).", "In undoped crystals, on 24 barriers (of 409 meV per formula unit on average), the differences from the RPA are 3% for r²SCAN+rVV10, 4% for r²SCAN, 8% for PBEsol, 4% for LDA and 2% for HSE06.", "The free path is searched twice, the second time harder, and the lower sound one is kept. ", "Our DFT code warns that the Berry phases' mesh is coarse, but 2×2×4 k-points changed 7 polarisations by 0.2% at most.", "Another quasi-random arrangement of the dopants changed 12 uniform barriers by 4% on average, and 19 meV per formula unit at most."], "starting_state": {"r²SCAN+rVV10": {"a_A": 3.124, "c_A": 4.98, "c_over_a": 1.594, "mean_u": 0.3824, "least_and_most_buckling_of_a_column_A": [0.42, 0.75], "volume_per_cation_site_A3": 21.04, "by_element": {"Al": {"coordination": 3.9, "bond_A": 1.885, "bader_charge_e": 2.5}, "Mg": {"coordination": 3.9, "bond_A": 2.035, "bader_charge_e": 1.7}, "Si": {"coordination": 3.7, "bond_A": 1.758, "bader_charge_e": 3.14}, "N": {"coordination": 3.5, "bond_A": 1.859, "bader_charge_e": -2.46}}}, "gap_eV": {"r²SCAN+rVV10": 3.37, "HSE06": 4.17}}, "uniform_reversal": {"by the layered hexagonal structure": {"motion": "Each buckled layer flattens, and buckles the other way.", "barrier_meV_per_formula_unit": {"r²SCAN+rVV10": 268.5, "r²SCAN": 278.8, "PBEsol": 229.0, "LDA": 224.3, "HSE06": 267.8}, "polarisation_uC_per_cm2": {"r²SCAN+rVV10": 133.4, "r²SCAN": 133.1, "PBEsol": 132.3, "LDA": 134.5}, "steepest_slope_as_a_field_there_and_back_MV_per_cm": {"r²SCAN+rVV10": [35.2, 33.5], "r²SCAN": [36.5, 34.8], "PBEsol": [31.0, 28.8], "LDA": [31.2, 29.3]}, "reversed_state's_energy_meV_per_formula_unit": {"r²SCAN+rVV10": 18.1, "r²SCAN": 18.3, "PBEsol": 16.6, "LDA": 16.6}, "r²SCAN+rVV10": {"anions'_mean_travel_against_the_cations_A": 1.171, "effective_charge_of_an_anion_over_that_travel_e": -2.99, "images": {"charge_switched_uC_per_cm2": [0.0, 6.6, 16.8, 32.3, 55.4, 84.5, 117.9, 167.8, 204.9, 231.3, 248.6, 259.8, 266.7], "energy_meV_per_formula_unit": [0.0, 15.1, 59.5, 129.1, 206.1, 255.5, 268.6, 262.3, 224.8, 152.8, 81.5, 33.9, 18.1], "largest_force_left_eV_per_A": 0.06}}, "top": {"r²SCAN+rVV10": {"a_A": 3.299, "c_A": 4.183, "c_over_a": 1.268, "mean_u": 0.4876, "least_and_most_buckling_of_a_column_A": [0.03, 0.07], "volume_per_cation_site_A3": 19.71, "by_element": {"Al": {"coordination": 4.4, "bond_A": 1.937, "bader_charge_e": 2.52}, "Mg": {"coordination": 4.8, "bond_A": 2.069, "bader_charge_e": 1.71}, "Si": {"coordination": 4.0, "bond_A": 1.808, "bader_charge_e": 3.14}, "N": {"coordination": 4.1, "bond_A": 1.915, "bader_charge_e": -2.47}}}, "gap_eV": {"r²SCAN+rVV10": 2.7, "HSE06": 3.42}}}}, "lowest_free_path_found": {"search": "PET-MAD relaxed 10 paths, towards 1 reversed state. The one that was kept, by its r²SCAN+rVV10 top, began as the route by the layered hexagonal structure, taken by single columns. It has 18 high summits in PET-MAD, of which r²SCAN+rVV10 refined 1.", "barrier_meV_per_formula_unit": {"r²SCAN+rVV10": 94.9, "r²SCAN": 91.7, "PBEsol": 91.8, "LDA": 94.8, "HSE06": 92.0}, "r²SCAN+rVV10": {"barrier_eV_per_cell": 4.56, "barrier_over_the_lowest_uniform_one": 0.35, "columns_at_the_top": {"under a fifth of the way": 9, "on their way": 1, "over four fifths of the way": 14}}, "top": {"r²SCAN+rVV10": {"a_A": 3.128, "c_A": 5.055, "c_over_a": 1.616, "mean_u": 0.5254, "least_and_most_buckling_of_a_column_A": [-0.73, 0.8], "volume_per_cation_site_A3": 21.41, "by_element": {"Al": {"coordination": 3.9, "bond_A": 1.882, "bader_charge_e": 2.5}, "Mg": {"coordination": 3.8, "bond_A": 2.031, "bader_charge_e": 1.7}, "Si": {"coordination": 3.7, "bond_A": 1.758, "bader_charge_e": 3.14}, "N": {"coordination": 3.5, "bond_A": 1.857, "bader_charge_e": -2.46}}}, "gap_eV": {"r²SCAN+rVV10": 2.9, "HSE06": 3.71}}}, "changes": {"from": "AlN, stress-free", "the barrier to uniform reversal by the layered hexagonal structure, in meV per formula unit": {"r²SCAN+rVV10": 42.3, "r²SCAN": 44.0, "PBEsol": 34.5, "LDA": 30.2, "HSE06": 44.2, "methods_agree_on_the_sign": "yes"}, "the barrier on the lowest free path found, in meV per formula unit": {"r²SCAN+rVV10": -0.1, "r²SCAN": 0.3, "PBEsol": -0.7, "LDA": -1.2, "HSE06": 0.0, "methods_agree_on_the_sign": "too close to tell"}, "the polarisation that reverses by the layered hexagonal structure, in μC/cm²": {"r²SCAN+rVV10": -1.6, "r²SCAN": -1.6, "PBEsol": -1.5, "LDA": -1.5, "methods_agree_on_the_sign": "yes"}}, "r²SCAN+rVV10_structure_at_the_top_by_the_layered_hexagonal_structure": {"cell_A": [[9.897, 0.0, 0.0], [0.0, 11.428, 0.0], [0.0, 0.0, 8.366]], "fractional_positions": {"Al": "0.0006 0.9968 0.9866; 0.1681 0.2509 0.9806; 0.9954 0.9952 0.4605; 0.1697 0.2492 0.4653; 0.9995 0.1658 0.7219; 0.1612 0.4146 0.7230; 0.9994 0.6651 0.2233; 0.0034 0.5019 0.4700; 0.9924 0.6643 0.7234; 0.3402 0.1667 0.2266; 0.5028 0.4153 0.2213; 0.4995 0.2509 0.4927; 0.5006 0.9194 0.2184; 0.5047 0.9177 0.7300; 0.8375 0.2531 0.9698; 0.6699 0.9989 0.4705; 0.8366 0.2484 0.4769; 0.6736 0.1656 0.7242; 0.8349 0.4176 0.7156; 0.6669 0.4974 0.9636; 0.8273 0.9204 0.2091; 0.6620 0.5018 0.4844; 0.8301 0.7563 0.4707; 0.6722 0.6701 0.7291", "Mg": "0.0008 0.1661 0.2233; 0.1689 0.4194 0.2205; 0.1719 0.9086 0.2232; 0.1635 0.9188 0.7230; 0.3332 0.9984 0.9716; 0.3347 0.9978 0.4750; 0.3327 0.1650 0.7213; 0.5020 0.4179 0.7273; 0.3326 0.4976 0.9659; 0.3350 0.6644 0.7213; 0.6637 0.0063 0.9761; 0.8316 0.7490 0.9764", "Si": "0.0008 0.4985 0.9756; 0.1677 0.7482 0.9564; 0.1610 0.7513 0.4942; 0.5036 0.2535 0.9581; 0.4955 0.7481 0.9638; 0.3349 0.6621 0.2257; 0.3327 0.4950 0.4828; 0.5030 0.7510 0.4838; 0.6636 0.1745 0.2252; 0.8269 0.4210 0.2310; 0.6619 0.6635 0.2210; 0.8333 0.9218 0.7376", "N": "0.9900 0.9911 0.2201; 0.1770 0.2484 0.2168; 0.9980 0.1663 0.4729; 0.1712 0.4273 0.4680; 0.9790 0.0004 0.7119; 0.1552 0.2551 0.7152; 0.9986 0.1651 0.9615; 0.1470 0.4211 0.9620; 0.9773 0.5002 0.2163; 0.1759 0.7236 0.2166; 0.0046 0.6705 0.4646; 0.1539 0.8968 0.4692; 0.9932 0.5020 0.7163; 0.1552 0.7368 0.7190; 0.0144 0.6552 0.9705; 0.1517 0.8951 0.9687; 0.3457 0.0028 0.2168; 0.5140 0.2511 0.2146; 0.3386 0.1790 0.4620; 0.4959 0.4226 0.4602; 0.3466 0.9907 0.7202; 0.5173 0.2470 0.7248; 0.3476 0.1872 0.9749; 0.5121 0.4082 0.9781; 0.3478 0.5123 0.2337; 0.4992 0.7342 0.2232; 0.3353 0.6737 0.4604; 0.5174 0.8973 0.4579; 0.3253 0.4947 0.6990; 0.5126 0.7503 0.7133; 0.3349 0.6814 0.9767; 0.5105 0.8931 0.9764; 0.6667 0.0163 0.2246; 0.8145 0.2671 0.2159; 0.6689 0.1697 0.4602; 0.8312 0.4205 0.4597; 0.6760 0.9979 0.7105; 0.8322 0.2555 0.7186; 0.6636 0.1827 0.9760; 0.8416 0.4267 0.9736; 0.6752 0.5065 0.2183; 0.8174 0.7420 0.2241; 0.6549 0.6675 0.4577; 0.8289 0.9147 0.4680; 0.6800 0.5096 0.7180; 0.8314 0.7580 0.7116; 0.6433 0.6620 0.9783; 0.8365 0.9198 0.9629"}}, "run_times": ["one route's r²SCAN+rVV10 relaxations and elastic bands in our DFT code, with starts and steps from PET-MAD (96 atoms): 433 s on 8 vCPUs (AMD EPYC).", "a search for paths with PET-MAD, and its r²SCAN+rVV10 saddles in our DFT code, 2 runs (96 atoms): 5,312 to 11,949 s each on 8 vCPUs (Intel Xeon).", "r²SCAN+rVV10 single points in our DFT code, with a search for lower electronic states and Bader charges (96 atoms): 859 s on 8 vCPUs (Intel Xeon).", "the phases, bands and saddle relaxed again in r²SCAN, in our DFT code, with steps from PET-MAD (96 atoms): 438 s on 8 vCPUs (Intel Xeon).", "r²SCAN single points in our DFT code, with a search for lower electronic states (96 atoms): 126 s on 8 vCPUs (Intel Xeon).", "the phases, bands and saddle relaxed again in PBEsol, in our DFT code, with steps from PET-MAD (96 atoms): 532 s on 8 vCPUs (Intel Xeon).", "PBEsol single points in our DFT code, with a search for lower electronic states (96 atoms): 124 s on 8 vCPUs (Intel Xeon).", "the phases, bands and saddle relaxed again in LDA, in our DFT code, with steps from PET-MAD (96 atoms): 447 s on 8 vCPUs (Intel Xeon).", "LDA single points in our DFT code, with a search for lower electronic states (96 atoms): 102 s on 8 vCPUs (Intel Xeon).", "HSE06 single points in our DFT code, with a search for lower electronic states (96 atoms): 715 s on 16 vCPUs (AMD EPYC).", "r²SCAN+rVV10 single points in our DFT code, with a search for lower electronic states and Berry phases (96 atoms): 385 s on 8 vCPUs (Intel Xeon).", "r²SCAN single points in our DFT code, with a search for lower electronic states and Berry phases (96 atoms): 175 s on 8 vCPUs (Intel Xeon).", "PBEsol single points in our DFT code, with a search for lower electronic states and Berry phases (96 atoms): 229 s on 8 vCPUs (Intel Xeon).", "LDA single points in our DFT code, with a search for lower electronic states and Berry phases (96 atoms): 189 s on 8 vCPUs (Intel Xeon)."]}